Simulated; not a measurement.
{"title": "Ligand's removal by a reducing agent's fragment, on bare Ta(110): first AlMe₂Cl monomer dissociates at its bond to Cl; and in this step the two parts join again and leave", "sort": "ligand's removal by a reducing agent's fragment", "process": "Steps of this sort occur in the reducing step of a metal's deposition. These molecules and this surface are one of many combinations that were calculated for comparison, and need not be a working process.", "equation": "Cl* + AlMe₂* → AlMe₂Cl", "notation": "A star marks what is bound to the surface. Me is methyl.", "surface": "bare Ta(110), carrying the product of AlMe₂Cl → AlMe₂* + Cl*. Its Al atom is bonded to four Ta of the face's own", "molecules": ["AlMe₂Cl, chlorodimethylaluminium (DMAC)"], "series": [{"series": "on several surfaces: first AlMe₂Cl monomer dissociates at its bond to Cl; and in this step the two parts join again and leave", "what_changes": "the surface", "here": "bare Ta(110)"}], "method": {"slab": "The slab was cut from the bulk crystal, with 4 atomic layers. The lowest 2 are held at the bulk's places. The cell has r²SCAN+rVV10's own lattice constants. For this record DFT relaxed all but the 32 held atoms of the slab's 74 (AlTa₆₄C₂H₆Cl), in a periodic cell of 11.41 by 11.41 Å at 109° (1.23 nm²) that is 25 Å high.", "dft": "Plane-wave PAW DFT in our DFT code, with a cutoff of 510 eV (around which the plane waves fade out), a 3×3 mesh of k-points shifted from Γ by 0.5 and 0.5 of a step, Gaussian smearing of 0.2 eV and a dipole correction. Each gas is one molecule in a box, at the same cutoff. Structures were converged on r²SCAN+rVV10's own forces, to 0.03 eV/Å unless a doubt says otherwise, by our optimiser, in which a learned potential only chooses the next point. Each energy is then a single point with a search for lower electronic states, magnetic ones included. The values in rev-vdW-DF2 and RPBE are such single points on r²SCAN+rVV10's structures, and not those methods' own minima or saddles. RPBE has no dispersion term, so can put a state that dispersion binds, as it does a large adsorbed molecule, far too high.", "search": "Paths were searched with the potential PET-MAD (PET-MAD-S 1.6, learned from r²SCAN without spin), with D3(BJ) added. From 1 choice of reacting atoms it relaxed 160 poses with the bonds half made, tried to climb from 3 of them to saddles, and drove the bonds from 20 other starts, and found 20 paths, repeats included. A second learned potential made 67 further searches for saddles. One of the lowest paths was then tried in DFT. A lower path, or another reaction altogether, may exist.", "zero_point_terms": "They are harmonic, from the vibrations of 16 atoms at and around the reacting bonds, with all the others held. Each is for r²SCAN+rVV10's own states, and needn't suit a method whose value is between others.", "warnings": "The optimiser's points go through the program's interface for dynamics, which can warn of a trajectory's energy whenever the search jumps to an unrelated structure. A real change of electronic state at a given structure shows against its single point, and is then listed as a doubt."}, "known_errors": ["This sort of step hasn't been checked against measurements. Where 17 of our saddles' energies from the gas were set against experiments, mostly for small molecules on silicon and metals, r²SCAN+rVV10 was off by 0.38 eV on average (70% of their mean size), and too low in 16. On the same structures the error was 0.30 eV (55%) in rev-vdW-DF2, 0.28 eV (51%) in RPBE.", "In 97 random steps of this kind, searched with one potential, a second search with twice the tries found a path more than 0.1 eV lower, or one with no barrier, in 16, where barriers averaged 0.9 eV. Three slower ones hadn't ended, and neither search can find a mechanism that wasn't among its routes.", "On our structures, mostly of non-metals, VASP's single points repeated 133 of r²SCAN+rVV10's barriers to 0.008 eV on average (1% of their mean size), and 159 reaction energies to 0.012 eV (1%). A finer k-mesh moved such values by under 0.01 eV on average (under 1%), and by 0.17 eV at most.", "Energies are electronic ones, extrapolated to no smearing, with no zero-point, thermal or entropy terms and no spin–orbit coupling. They hold for this slab and coverage, and the slab's size wasn't varied for this case."], "doubts": ["Some of these results are doubtful; see the notes after them."], "reacting_bonds": {"site_and_mechanism": "from neighbouring sites", "bonds_to_form": ["Al65–Cl74"], "bonds_free_to_break_or_stay": ["Al65–Ta49", "Al65–Ta50", "Al65–Ta53", "Al65–Ta54", "Cl74–Ta50", "Cl74–Ta51", "Cl74–Ta62", "C70–Ta49"]}, "outcome": "No saddle was found. The atoms were dragged into the product's bonding, and fell out of it when they were let go. So as far as it was followed, the step needs only the rise to the products apart. The rest of the way to the gas wasn't calculated.", "values": [{"quantity": "rise with no saddle", "definition": "The energy of the products apart less that of the surface before the step. r²SCAN+rVV10 found no saddle on the way. The other methods didn't test for one.", "eV": {"r²SCAN+rVV10": 3.29, "rev-vdW-DF2": 2.73, "RPBE": 1.76}, "agreement": "The slab's 2 methods with dispersion span 0.56 eV, or 17% of r²SCAN+rVV10's value.", "zero_point_term_to_add_eV": {"r²SCAN+rVV10": -0.01}}, {"quantity": "reaction energy", "definition": "The energy of the products apart less that of the surface before the step. It's negative where the step releases energy. The surface after was relaxed from this path's end, and may not be in its lowest form.", "eV": {"r²SCAN+rVV10": 3.29, "rev-vdW-DF2": 2.73, "RPBE": 1.76}, "agreement": "The slab's 2 methods with dispersion agree on the sign, and span 0.56 eV, or 17% of r²SCAN+rVV10's value. RPBE, without dispersion, has the same sign as r²SCAN+rVV10.", "zero_point_term_to_add_eV": {"r²SCAN+rVV10": -0.01}}], "notes": ["A separate search over sites and conformers found no product of this equation alone that lies more than 0.05 eV below this path's."], "states": {"about": "All of these are r²SCAN+rVV10's, unless a key names another method. An atom's number is its place in the cell, and a bonded neighbour is any atom within about 1.3 times the sum of the covalent radii, which at a saddle can be a mere contact. Energies count from the surface before the step, with any arriving gas far away. Where a molecule has no bound empty level, its LUMO is a state of its box. A d band's centre is taken from 10 eV below the Fermi level to 5 eV above. The dipole is the whole cell's, and is positive where its positive end is on top.", "in_order": [{"state": "the surface before the step", "is": "a minimum", "energy_eV": 0.0, "lengths_Å": {"Al65–Cl74": 4.31, "Al65–Ta49": 2.72, "Al65–Ta50": 3.22, "Al65–Ta53": 3.23, "Al65–Ta54": 2.74, "Cl74–Ta50": 2.66, "Cl74–Ta51": 2.55, "Cl74–Ta62": 2.54, "C70–Ta49": 2.41}, "bonded_neighbours_Å": {"Ta49": "H73 2.21, C70 2.41, Al65 2.72, 10 Ta at 2.80 to 3.46", "Ta50": "Cl74 2.66, 10 Ta at 2.80 to 3.32, Al65 3.22", "Ta51": "Cl74 2.55, 10 Ta at 2.78 to 3.48", "Ta53": "10 Ta at 2.78 to 3.33, Al65 3.23", "Ta54": "Al65 2.74, 10 Ta at 2.75 to 3.30", "Ta62": "Cl74 2.54, 10 Ta at 2.78 to 3.48", "Al65": "C66 1.96, C70 2.08, Ta49 2.72, Ta54 2.74, Ta50 3.22, Ta53 3.23", "C70": "H72 1.09, H71 1.09, H73 1.12, Al65 2.08, Ta49 2.41", "Cl74": "Ta62 2.54, Ta51 2.55, Ta50 2.66"}, "bader_charges_e": {"Ta49": 0.2, "Ta50": 0.16, "Ta51": 0.06, "Ta53": -0.06, "Ta54": -0.18, "Ta62": 0.09, "Al65": 1.32, "C70": -0.81, "Cl74": -0.74}, "work_function_eV": 4.46, "d_band_centres_from_the_fermi_level_eV": {"Ta49": 0.47, "Ta50": 0.63, "Ta51": 0.57, "Ta53": 0.56, "Ta54": 0.4, "Ta62": 0.57}, "dipole_e_Å": 0.39}, {"state": "the path's start", "is": "a minimum", "energy_eV": 0.0, "lengths_Å": {"Al65–Cl74": 4.22, "Al65–Ta49": 2.72, "Al65–Ta50": 3.16, "Al65–Ta53": 3.3, "Al65–Ta54": 2.74, "Cl74–Ta50": 2.66, "Cl74–Ta51": 2.55, "Cl74–Ta62": 2.54, "C70–Ta49": 2.4}}, {"state": "the path's end", "is": "no minimum, but the point to which the atoms were dragged", "energy_eV": 3.01, "lengths_Å": {"Al65–Cl74": 2.12, "Al65–Ta49": 5.21, "Al65–Ta50": 4.92, "Al65–Ta53": 6.12, "Al65–Ta54": 5.42, "Cl74–Ta50": 3.86, "Cl74–Ta51": 4.52, "Cl74–Ta62": 4.23, "C70–Ta49": 4.97}, "other_bonds_since_the_reactants": "Ta49–H73 parted"}, {"state": "the surface after the step", "is": "a minimum", "bonded_neighbours_Å": {"Ta49": "10 Ta at 2.78 to 3.29", "Ta50": "10 Ta at 2.78 to 3.30", "Ta51": "10 Ta at 2.78 to 3.30", "Ta53": "10 Ta at 2.78 to 3.30", "Ta54": "10 Ta at 2.78 to 3.29", "Ta62": "10 Ta at 2.78 to 3.29"}, "bader_charges_e": {"Ta49": -0.13, "Ta50": -0.13, "Ta51": -0.13, "Ta53": -0.13, "Ta54": -0.13, "Ta62": -0.13}, "work_function_eV": 4.98, "dipole_e_Å": 0.04}, {"state": "the leaving gas", "is": "a molecule of AlC₂H₆Cl", "lengths_Å": {"Al65–Cl74": 2.11}, "bonded_neighbours_Å": {"Al65": "C70 1.94, C66 1.94, Cl74 2.11", "C70": "H72 1.09, H73 1.09, H71 1.09, Al65 1.94", "Cl74": "Al65 2.11"}, "bader_charges_e": {"Al65": 2.36, "C70": -0.77, "Cl74": -0.85}, "homo_lumo_gap_eV": {"r²SCAN+rVV10": 5.82}}]}, "structures": {"about": "Positions in Å of the reacting groups and the atoms that hold them, with the vacuum along +z. The slab is periodic in its plane, so two bonded atoms may be printed a cell apart. The minima and saddles are r²SCAN+rVV10's.", "the path's start": "Ta49 3.84 5.39 13.22; Ta50 2.94 8.03 12.96; Ta51 1.95 10.84 12.94; Ta53 6.67 5.40 12.89; Ta54 5.73 8.07 12.86; Ta62 -0.07 8.01 12.94; Al65 4.87 6.93 15.20; C66 5.31 7.66 16.96; H67 5.78 8.64 16.89; H68 6.00 6.99 17.50; H69 4.41 7.76 17.58; C70 3.82 5.18 15.61; H71 2.97 5.52 16.21; H72 4.57 4.76 16.29; H73 3.44 4.27 15.08; Cl74 1.31 9.15 14.74", "the surface after the step": "Ta49 3.80 5.38 12.88; Ta50 2.85 8.07 12.89; Ta51 5.70 0.00 12.88; Ta53 6.66 5.38 12.89; Ta54 5.71 8.07 12.88; Ta62 0.00 8.07 12.88"}, "notes_on_the_results": {"doubts": ["The prepared surface is metastable. In r²SCAN+rVV10 the step before also gave a product 0.81 eV lower, in which a further proton or ligand had moved.", "The program warned of the electronic state or energy of the path's end (density in vacuum)."]}, "run_times": ["search for the lowest product with the learned potential PET-MAD and D3(BJ), 2 runs (74 atoms): 107 to 236 s each on 16 vCPUs (AMD EPYC).", "first guesses at the step's saddles with the learned potential PET-MAD and D3(BJ), 2 runs (74 atoms): 150 to 245 s each on 16 vCPUs (AMD EPYC).", "relaxations with a learned potential, and not DFT, 2 runs (64 to 74 atoms): 5 to 56 s each on one shared H100.", "checks of the proposed structures with the learned potential PET-MAD and D3(BJ), 2 runs (74 atoms): 15 to 38 s each on 8 vCPUs (AMD EPYC, Intel Xeon).", "r²SCAN+rVV10 relaxation in our DFT code, with the learned potential PET-MAD choosing the steps, 9 runs (64 to 74 atoms): 187 to 736 s each on 16 vCPUs (AMD EPYC, Intel Xeon).", "r²SCAN+rVV10 single point in our DFT code, with a search for lower electronic states, 11 runs (64 to 74 atoms): 1,110 to 3,577 s each on 16 vCPUs (AMD EPYC, AMD EPYC 9755, Intel Xeon, Intel Xeon 6975P-C).", "r²SCAN+rVV10 relaxation of a molecule in our DFT code, with the learned potential PET-MAD choosing the steps, 3 runs (10 atoms): 19 to 40 s each on 8 vCPUs (AMD EPYC).", "r²SCAN+rVV10 single point of a molecule in our DFT code, with a search for lower electronic states, 3 runs (10 atoms): 20 to 29 s each on 8 vCPUs (AMD EPYC).", "search for the step's paths with the learned potential PET-MAD and D3(BJ) (74 atoms): 568 s on 16 vCPUs (AMD EPYC).", "searches for saddles and their ends with a learned potential, and not DFT, 2 runs (74 atoms): 5 to 27 s each on one shared H100.", "r²SCAN+rVV10 search for saddles and their ends in our DFT code, with the learned potential PET-MAD choosing the steps (74 atoms): 8,066 s on 16 vCPUs (Intel Xeon).", "rev-vdW-DF2 single point of a molecule in our DFT code, with a search for lower electronic states (10 atoms): 57 s on 8 vCPUs (Intel Xeon).", "RPBE single point of a molecule in our DFT code, with a search for lower electronic states (10 atoms): 34 s on 8 vCPUs (Intel Xeon).", "rev-vdW-DF2 single point in our DFT code, with a search for lower electronic states (74 atoms): 1,329 s on 16 vCPUs (Intel Xeon).", "RPBE single point in our DFT code, with a search for lower electronic states, 2 runs (64 to 74 atoms): 784 to 3,684 s each on 16 vCPUs (AMD EPYC, Intel Xeon).", "a run of our DFT code that needed more memory (64 atoms): 744 s on 16 vCPUs (Intel Xeon).", "rev-vdW-DF2 single point in our DFT code, with a search for lower electronic states (64 atoms): 288 s on 32 vCPUs (AMD EPYC).", "r²SCAN+rVV10 force constants by finite differences in our DFT code, 2 runs (64 to 74 atoms): 2,154 to 20,587 s each on 16 vCPUs (AMD EPYC, Intel Xeon).", "r²SCAN+rVV10 force constants by finite differences in our DFT code (10 atoms): 576 s on 8 vCPUs (Intel Xeon)."]}